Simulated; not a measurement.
{"series": "MoO2F*, on the clean faces of conductors", "what_changes": "the face", "about": "These values are gathered from the members' own records, and the series may have further members that aren't given here. A pair of members is compared in the methods that have both. The methods disagree on it if two put it in opposite orders, each by more than any stated margin, and it's otherwise too close to tell if one is within that margin. Signs are counted likewise. A percentage is null where the mean size is within the margin. Agreement between methods doesn't show that they're right.", "quantities": [{"quantity": "the energy of MoO2F(g) → MoO2F*, in eV", "methods_and_checks": ["Plane-wave PAW DFT. rev-vdW-DF2 made the structures and vibrations, from starts that learned potentials proposed, and r²SCAN+rVV10, optB88-vdW and RPBE are single points on those structures. optB88-vdW is close kin to rev-vdW-DF2, so their agreement shows little, and RPBE has no dispersion, so it binds large fragments too weakly. A star marks what is adsorbed. Each fragment is alone in its cell on a clean face, where a film that grows is crowded and rough. Energies are electronic, with no zero-point energy unless they say so. Against 9 binding energies of H, O and small molecules on Ru, Rh and Ir, derived from measurements, the mean absolute error was 0.33 eV (29% of the mean size) in rev-vdW-DF2, 0.49 (43%) in r²SCAN+rVV10, 0.33 (29%) in optB88-vdW and 0.29 (25%) in RPBE. In rev-vdW-DF2, all of them were too strong. RPBE's error is mostly that of NH₃ and two alkanes, which it binds too weakly or not at all. In rev-vdW-DF2, 7 differences between them of over 0.2 eV (0.61 on average) were 25% off, and 100% had the right sign. So rev-vdW-DF2 missed our pass mark (0.2 eV and 25%, with differences under 50% off and 85% right in sign). Trends between faces are barely tested. No measured case had a halogen, a precursor or a large ligand, or was on Mo or a compound. In all 26 whole reactions that were checked against tabulated enthalpies (of metal halides, carbonyls and RuO₄), all four methods put the way from the gaseous precursor to the film too far uphill, by a mean 1.6 to 1.9 eV a molecule (47% to 57% of the mean size). Their spread doesn't show this error, and how it's shared among the steps is unknown."], "members": [{"member": "Mo(110)", "rev-vdW-DF2": -5.31, "r²SCAN+rVV10": -5.7, "optB88-vdW": -5.28, "RPBE": -3.82}, {"member": "Mo(111)", "rev-vdW-DF2": -6.67, "r²SCAN+rVV10": -7.24, "optB88-vdW": -6.58, "RPBE": -5.15}, {"member": "Mo(321)", "rev-vdW-DF2": -6.21, "r²SCAN+rVV10": -6.66, "optB88-vdW": -6.14, "RPBE": -4.69}], "agreement": {"margin": 0.05, "all methods but RPBE": {"on_each_member's_sign": {"agree": 3, "disagree": 0}, "on_each_pair's_order": {"agree": 3, "disagree": 0}}, "all methods": {"on_each_member's_sign": {"agree": 3, "disagree": 0}, "on_each_pair's_order": {"agree": 3, "disagree": 0}}, "r²SCAN+rVV10 against rev-vdW-DF2": {"on_each_member's_sign": {"agree": 3, "disagree": 0}, "on_each_pair's_order": {"agree": 3, "disagree": 0}, "mean_difference": -0.47, "mean_absolute_difference_as_percent_of_the_mean_size": 7.8, "mean_absolute_difference_in_changes_between_members_as_percent_of_their_mean_size": 13.2}, "optB88-vdW against rev-vdW-DF2": {"on_each_member's_sign": {"agree": 3, "disagree": 0}, "on_each_pair's_order": {"agree": 3, "disagree": 0}, "mean_difference": 0.0633, "mean_absolute_difference_as_percent_of_the_mean_size": 1.0, "mean_absolute_difference_in_changes_between_members_as_percent_of_their_mean_size": 4.4}, "RPBE against rev-vdW-DF2": {"on_each_member's_sign": {"agree": 3, "disagree": 0}, "on_each_pair's_order": {"agree": 3, "disagree": 0}, "mean_difference": 1.51, "mean_absolute_difference_as_percent_of_the_mean_size": 24.9, "mean_absolute_difference_in_changes_between_members_as_percent_of_their_mean_size": 2.2}}}]}